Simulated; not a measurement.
{"formula": "C9H15CoNO7P2", "space_group": "Cc", "property": "orbital make-up of the electronic states", "method": {"name": "r²SCAN+rVV10, with Löwdin's projections of the states", "program": "our DFT code", "known_error": "In our tests on 61 crystals, our DFT code and VASP agreed within 0.05 eV on a centre and 1 point on a share nine times in ten, but another choice of orbitals often changes a share by 10 to 60% of itself, and typically moves a centre by 0.1 eV, or by 0.3 for an early metal's d and 0.7 for a metal's p."}, "notes": ["Our DFT code projects the states on free atoms' orbitals, made orthogonal by Löwdin's method, and our own script averages over energy, so counts and shares are approximate.", "A shell's centre is the mean energy of the middle 80% of its filled states, over all its element's atoms, and its marks are the means around their 10% and 90% points. Its count includes its share of the bonds, so a formally empty shell has one too.", "Energies are from the valence-band top, and states are counted down to −12 eV. A shell may have gaps between its marks, so its centre is a mean and needn't be a level. Weight in a distant band can pull a mark far out, and the centre too.", "The shares of the highest filled and the lowest empty state are means over any states that are degenerate with them. Those within 0.3 eV can differ, since a flatter band nearby can outweigh that state.", "The rest of the states lies in shells that aren't named, such as most elements' outer s, or in no orbital, as between the atoms. Most metals' empty p shells aren't projected on, so their neighbours' counts and shares take in part of that weight.", "The remaining notes are on the crystal's structure and ground state.", "Without a U, the gap in r²SCAN+rVV10 of a compound with moments on an open d shell can be several times too narrow.", "r²SCAN+rVV10 can choose the wrong magnetic order, or give one to a crystal that really has none."], "caution": "Some of these results are doubtful; see the notes after them.", "values": {"filled_shells": {"N 2p": {"electrons_per_atom": 3.3, "centre_eV": -5.43, "lower_mark_eV": -9.0, "upper_mark_eV": -1.4}, "H 1s": {"electrons_per_atom": 0.6, "centre_eV": -6.83, "lower_mark_eV": -10.5, "upper_mark_eV": -3.7}, "Co 3d": {"electrons_per_atom": 7.2, "centre_eV": -1.77, "lower_mark_eV": -5.0, "upper_mark_eV": 0.0}, "C 2p": {"electrons_per_atom": 3.0, "centre_eV": -5.62, "lower_mark_eV": -9.8, "upper_mark_eV": -2.0}, "P 3p": {"electrons_per_atom": 1.3, "centre_eV": -6.94, "lower_mark_eV": -9.7, "upper_mark_eV": -4.2}, "O 2p": {"electrons_per_atom": 5.0, "centre_eV": -4.96, "lower_mark_eV": -8.9, "upper_mark_eV": -2.7}}, "shares_within_0.3_eV_of_the_valence_band_top_percent": {"Co 3d": 92, "O 2p": 6, "the rest": 1}, "shares_within_0.3_eV_of_the_conduction_band_bottom_percent": {"Co 3d": 94, "O 2p": 4, "P 3p": 1, "the rest": 2}, "shares_of_the_highest_filled_state_percent": {"Co 3d": 91, "O 2p": 7, "the rest": 1}, "shares_of_the_lowest_empty_state_percent": {"Co 3d": 95, "O 2p": 3, "P 3p": 1, "the rest": 2}}, "structure": {"cell": {"a": 8.457, "b": 26.072, "c": 6.16, "beta": 113.33}, "sites": [["N", "4a", 0.004, 0.1169, -0.0002], ["H", "4a", 0.0231, 0.2296, 0.7016], ["H", "4a", 0.0563, 0.1538, 0.3329], ["H", "4a", 0.0689, 0.3208, 0.8178], ["H", "4a", 0.0629, 0.4521, 0.2747], ["H", "4a", 0.0661, 0.4441, 0.0253], ["H", "4a", 0.1031, 0.405, 0.7124], ["H", "4a", 0.1336, 0.1358, 0.7836], ["H", "4a", 0.1581, 0.0942, 0.347], ["H", "4a", 0.2469, 0.1539, 0.0842], ["H", "4a", 0.2525, 0.3563, 0.3827], ["H", "4a", 0.2563, 0.0269, 0.6839], ["H", "4a", 0.293, 0.2949, 0.7001], ["H", "4a", 0.3428, 0.204, 0.8211], ["H", "4a", 0.3518, 0.3481, 0.1832], ["H", "4a", 0.475, 0.1451, 0.622], ["Co", "4a", 0.4023, 0.4606, 0.3501], ["C", "4a", 0.0101, 0.2954, 0.9036], ["C", "4a", 0.0386, 0.1154, 0.2539], ["C", "4a", 0.1657, 0.1243, 0.966], ["C", "4a", 0.357, 0.2697, 0.6201], ["C", "4a", 0.3708, 0.3442, 0.3682], ["C", "4a", 0.3827, 0.2183, 0.6852], ["C", "4a", 0.4082, 0.2893, 0.4468], ["C", "4a", 0.4577, 0.1855, 0.5754], ["C", "4a", 0.4856, 0.2561, 0.3402], ["P", "4a", 0.2852, 0.0636, 0.0151], ["P", "4a", 0.3762, 0.4214, 0.8063], ["O", "4a", 0.1378, 0.4436, 0.1951], ["O", "4a", 0.1643, 0.0217, 0.0285], ["O", "4a", 0.2106, 0.387, 0.711], ["O", "4a", 0.3305, 0.0544, 0.7921], ["O", "4a", 0.3488, 0.4699, 0.6553], ["O", "4a", 0.4366, 0.4317, 0.066], ["O", "4a", 0.4521, 0.0686, 0.229]], "relaxed_in": "r²SCAN+rVV10", "starting_structure": "a measured one from the Crystallography Open Database"}, "ground_state": {"method": "r²SCAN+rVV10", "program": "our DFT code", "energy_above_hull_meV_per_atom": 136, "magnetic_order": "antiferromagnetic"}, "notes_on_the_results": {"notes": ["What a shell has below the lowest energy that is counted, as in the 2s bands of N, O and F, is left out, so its count can be short. That limit may run through a band here, so the marks and centres of H 1s may depend on it."]}, "run_times": {"this_property": ["Our DFT code, r²SCAN+rVV10 single point with density of states (70 atoms, 5×5×5 k-mesh, 10×10×10 k-mesh for the density of states, spin-polarised): 56 min on 16 vCPUs (AMD EPYC)."]}}